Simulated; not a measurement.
{"formula": "BiGaCrO5", "space_group": "C2/c", "property": "magnetic moments under pressure", "method": {"name": "r²SCAN+U (U = 1 eV on Cr), from cells of slightly less and more volume with the shape and atoms relaxed, at 0 K", "program": "dft", "known_error": "In our tests of r²SCAN on three strongly magnetic metals, the net moment's fall with pressure was within 12% of the measured one in two of them, but three times too small in YFe₂, and in 29 crystals whose d ln m/d ln V was 1 or more, another meta-GGA found no magnetic order in half, and typically differed by a factor of two in the rest."}, "notes": ["The values leave out spin–orbit coupling.", "The remaining notes are on the crystal's structure and ground state.", "r²SCAN+U can choose the wrong magnetic order, or give one to a crystal that really has none."], "caution": "Some of these results are doubtful; see the notes after them.", "structure": {"cell": {"a": 6.667, "b": 8.931, "c": 7.068, "beta": 113.49}, "sites": [["Bi", "4e", 0, 0.3291, 0.25], ["Ga", "4e", 0, 0.6826, 0.25], ["Cr", "4a", 0, 0, 0], ["O", "4e", 0, 0.0615, 0.25], ["O", "8f", 0.1028, 0.2049, 0.5923], ["O", "8f", 0.193, 0.4512, 0.9254]], "relaxed_in": "r²SCAN+U (U = 1 eV on Cr)", "starting_structure": "a calculated one from the Alexandria database"}, "values": {"log_moment_slope_with_log_volume": 0.15, "hydrostatic_bulk_modulus_GPa": 106}, "ground_state": {"method": "r²SCAN+U", "program": "dft", "energy_above_hull_meV_per_atom": 92, "magnetic_order": "ferromagnetic"}, "notes_on_the_results": {"notes": ["With 2% less and more volume (steps of 0.02 in ln V), and the shape and atoms relaxed, in the same magnetic order, the pressure changes by +2.33 and −1.91 GPa, which is a bulk modulus of 106 GPa. Each 1% of volume changes a by 0.63%, b by 0.17% and c by 0.40%, and the angles too.", "The integral of the spin density's size, which is 0.36 μB per atom, changes by −0.42% when squeezed and by +0.16% when stretched, so d ln m/d ln V is 0.15. The net moment doesn't change.", "Its elastic constants didn't settle whether the structure is mechanically stable, and these results are for it with its symmetry kept.", "The remaining notes are on the crystal's structure and ground state.", "The crystal comes out as a metal with its U, which suits insulators: a U favours moments, and an order of charges or orbitals that would open a gap can be missed."]}, "run_times": {"this_property": ["r²SCAN+U relaxation in a fixed cell, 7 runs (16 atoms, 504 k-points, spin-polarised): from 71 s (4 steps) to 2.0 min (7 steps) on 16 vCPUs (AMD EPYC), summing to 12 min."]}}